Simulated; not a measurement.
{"formula": "CsY(SO4)2", "space_group": "P-3", "property": "Bader charges", "method": {"name": "r²SCAN, with Bader's analysis of the density", "program": "our DFT code", "known_error": "In our tests on over 100 crystals, our DFT code's and VASP's mean charges of an element differed by 0.01 e in the median, and by about 0.3 e at most, in perchlorates, where our DFT code's match a calculation with all the electrons."}, "notes": ["A Bader charge is not an oxidation state: in a salt it's usually smaller, and in an alloy it also counts how the atoms share the space.", "Our own script averages the atoms' charges, and gives any maximum of the density on a bond between two like atoms of a non-metal or metalloid to those atoms.", "The remaining notes are on the crystal's structure and ground state.", "The gap in r²SCAN is typically 20 to 30% too narrow, by our tests."], "caution": "The crystal's structure or ground state is in some doubt; see the notes after the results.", "structure": {"cell": {"a": 5.319, "c": 8.727}, "sites": [["Cs", "1a", 0, 0, 0], ["Y", "1b", 0, 0, 0.5], ["S", "2d", "1/3", "2/3", 0.2849], ["O", "2d", "1/3", "2/3", 0.1189], ["O", "6g", 0.114, 0.3771, 0.3452]], "relaxed_in": "r²SCAN", "starting_structure": "a calculated one, made by putting other elements into a structure from the Materials Project or the Crystallography Open Database and relaxing it with the learned potential PET-OMat"}, "values": {"mean_charges_e": {"Cs": 0.93, "Y": 2.39, "S": 4.12, "O": -1.44}, "mean_basin_volumes_Å3": {"Cs": 36.8, "Y": 12.6, "S": 3.5, "O": 17.8}}, "ground_state": {"method": "r²SCAN", "program": "our DFT code", "energy_above_hull_meV_per_atom": 10, "magnetic_order": "none"}, "notes_on_the_results": {"notes": ["The basins leave out 7% of the cell, where the density is under 0.001 electrons per bohr³.", "The remaining notes are on the crystal's structure and ground state.", "The crystal lies 10 meV per atom above another structure of this formula, one built by analogy with a form of RbLuS₂O₈, in space group P2/c."]}, "run_times": {"this_property": ["Our DFT code, r²SCAN single point with Bader charges (12 atoms, 192 k-points): 22 s on 4 vCPUs (Intel Xeon)."]}}